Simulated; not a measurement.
{"formula": "Ni3(PO4)2", "space_group": "Cmce", "property": "relaxed structure and formation energy", "method": {"name": "r²SCAN+U (U = 2.4 eV on Ni)", "program": "dft", "known_error": "On oxides and halides with a U in our tests, it missed measured formation enthalpies by 0.03 eV per atom and volumes by 1% on average. Its competing phases and elements may have used any of our builds. Put on one zero, their energies agreed within 0.13 meV per atom in nine of ten, but about one magnetic run in fifty ended in another state."}, "notes": ["A learned potential took the relaxation's first steps, and DFT finished it. No distortion of lower symmetry was looked for, except any that an order of spins or orbitals brings, so the crystal may be unstable against one.", "The hull is built from a list of measured and predicted phases of these elements, in the same method. Most of those were relaxed by a learned potential and then loosely by DFT, which in a few left the potential's cell as it was.", "The energies of the metals with a U, and of O₂, F₂ and Cl₂, each have a shift that is fitted to measured formation enthalpies.", "A label such as Ni1 counts that element's sites, in the structure's order.", "The formation energy is relative to Ni's fitted energy, black P (measured enthalpies usually start from red P or else from white P, which lies higher) and O₂'s fitted energy.", "In our tests on oxides of divalent Mn or Ni, the gap in r²SCAN with a U was mostly too narrow, by up to 1.8 eV.", "r²SCAN+U can choose the wrong magnetic order, or give one to a crystal that really has none."], "caution": "Some of these results are doubtful; see the notes after them.", "values": {"formation_energy_eV_per_atom": -1.973, "energy_above_hull_meV_per_atom": 23, "band_gap_eV": 3.64, "gap_is_direct": false, "least_direct_gap_eV": 3.84, "density_g_per_cm3": 4.83, "volume_Å3_per_atom": 9.67, "magnetic_order": "ferrimagnetic", "kind_of_order_is_decided_in_this_method": false, "net_moment_μB_per_formula_unit": 2.0, "dimensions_of_bonding": 3, "is_polar": false, "nearest_neighbours_Å": {"P–O": 1.54, "Ni–O": 2.0}, "neighbours": {"Ni1": "6 O (2 at 2.04 and 4 at 2.09 Å) [NiO₆ octahedron, angles 78 to 102°]", "Ni2": "6 O (2 at 2.00, 2 at 2.06 and 2 at 2.15 Å) [NiO₆ octahedron, angles 82 to 95°]", "P": "4 O (3 at 1.54 and 1 at 1.59 Å)", "O1": "1 P at 1.59 Å and 3 Ni (1 at 2.04 and 2 at 2.15 Å)", "O2": "1 P at 1.54 Å and 2 Ni at 2.00 Å", "O3": "1 P at 1.54 Å and 2 Ni at 2.06 and 2.09 Å"}, "shortest_distances_of_other_pairs_Å": {"Ni–Ni": 2.86}, "lowest_mixture_of_other_formulas": [{"formula": "Ni2P2O7", "space_group": "P2_1/c", "share_of_atoms": 0.846, "formation_energy_eV_per_atom": -2.1, "structure_is_from": "the Materials Project"}, {"formula": "NiO", "space_group": "Fm-3m", "share_of_atoms": 0.154, "formation_energy_eV_per_atom": -1.234, "structure_is_from": "the Materials Project"}], "energy_above_that_mixture_meV_per_atom": -7}, "measured": ["Measured on Ni3(PO4)2 (P21/c): band gap 4.74 eV (powder, diffuse reflectance).", "Measured on Ni3P2O8 (P21/c): volume 10.65 Å³/atom (diffraction)."], "structure": {"cell": {"a": 5.801, "b": 10.952, "c": 7.917}, "sites": [["Ni", "4a", 0, 0, 0], ["Ni", "8e", 0.25, 0.135, 0.25], ["P", "8f", 0, 0.1236, 0.6166], ["O", "8f", 0, 0.0098, 0.7421], ["O", "8f", 0, 0.2407, 0.7241], ["O", "16g", 0.2194, 0.1202, 0.5079]], "relaxed_in": "r²SCAN+U (U = 2.4 eV on Ni)", "before_relaxation": {"source": "a calculated one from the Alexandria database", "space_group": "Cmce", "cell": {"a": 5.867, "b": 11.027, "c": 7.979}, "sites": [["Ni", "4a", 0, 0, 0], ["Ni", "8e", 0.25, 0.1358, 0.25], ["P", "8f", 0, 0.1231, 0.6161], ["O", "8f", 0, 0.0094, 0.7425], ["O", "8f", 0, 0.2407, 0.7229], ["O", "16g", 0.2188, 0.12, 0.5078]]}}, "notes_on_the_results": {"notes": ["Through its 6 O, each Ni shares edges with 4 Ni, and corners with 6 P. Through its 4 O, P shares corners with 9 Ni.", "The crystal lies 23 meV per atom above another structure of this formula, a measured one (COD 9005770) in space group P2_1/c. That structure has a formation energy of −1.996 eV per atom and 10.7 Å³ per atom, and is listed with 26 atoms in its primitive cell. On its own mesh of k-points, that structure's gap is 4.0 eV in r²SCAN+U (a full calculation may find another magnetic order, and a gap that differs by about 1 eV).", "The relaxed crystal is itself among the listed phases, one built by analogy with a form of Ni₃As₂O₈.", "The magnetic order is undecided, since the lowest states are too close to rank with confidence.", "The gap depends on the order: in r²SCAN+U and on the same k-points, another state, with opposed spins and no net moment, has a gap that is 0.07 eV narrower.", "Occupations of the d shells' natural orbitals, out of 1 for each spin, with U = 2.4 eV on Ni: Ni1, majority 1.00 × 5 and minority 1.00 × 2, 0.99, 0.13, 0.12; Ni2, majority 1.00 × 4, 0.99 and minority 1.00 × 3, 0.13 × 2.", "The band gap runs from the top of the valence bands at the zone-boundary point k = (0, 1, 0) in the majority spin to the bottom of the conduction bands at a point near k = (0.51, 0, 0) in the other. The least direct gap within one spin lies at Γ. Here k is in the reciprocal axes of the conventional cell."]}, "run_times": {"relaxation_and_ground_state": ["The learned potential PET-OMat, first guess at the structure, which DFT may not use (26 atoms): 12 s on 4 vCPUs (AMD EPYC).", "r²SCAN+U single point, 6 runs (26 atoms, 48 k-points): from 11 s (light settings) to 24 s (spin-polarised, light settings) on 4 vCPUs (AMD EPYC), summing to 90 s.", "r²SCAN+U single point, 17 runs (spin-polarised): from 8 s (26 atoms, 48 k-points, light settings) to 37 s (26 atoms, 160 k-points) on 16 vCPUs, summing to 4.9 min.", "r²SCAN+U relaxation (26 atoms, 48 k-points, spin-polarised, 5 steps): 14 s on 16 vCPUs (Intel Xeon).", "r²SCAN+U single point with band energies, 2 runs (26 atoms, 160 k-points, spin-polarised): 29 s (bands at 16 k-points) and 64 s (bands at 69 k-points) on 16 vCPUs (Intel Xeon).", "Together these used 1.9 vCPU-hours."]}}